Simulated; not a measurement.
{"formula": "YMn3Si2", "space_group": "C2/m", "property": "magnetic moments under pressure", "method": {"name": "r²SCAN, from cells of slightly less and more volume with the shape and atoms relaxed, at 0 K", "program": "dft", "known_error": "In our tests of r²SCAN on three strongly magnetic metals, the net moment's fall with pressure was within 12% of the measured one in two of them, but three times too small in YFe₂, and in 29 crystals whose d ln m/d ln V was 1 or more, another meta-GGA found no magnetic order in half, and typically differed by a factor of two in the rest."}, "notes": ["r²SCAN can give V, Cr or Mn moments that are too large, or that the real metal lacks, and may then make it far too soft. In one test, on ten metals in which a third or more of the atoms were of those elements and had at least 1 μB, three bulk moduli were 24 to 43% below the measured ones, and the rest within 18%.", "The remaining notes are on the crystal's structure and ground state.", "r²SCAN can give a metal moments that are too large, or that the real one lacks, and can choose the wrong order.", "r²SCAN's large moments on Mn made several metals' volumes over 5% too large in our tests."], "values": {"log_moment_slope_with_log_volume": 1.32, "hydrostatic_bulk_modulus_GPa": 77.1}, "structure": {"cell": {"a": 14.846, "b": 3.933, "c": 7.442, "beta": 116.15}, "sites": [["Y", "4i", 0.1484, 0, 0.0647], ["Mn", "4i", 0.0439, 0, 0.3797], ["Mn", "4i", 0.3103, 0, 0.5396], ["Mn", "4i", 0.4109, 0, 0.3333], ["Si", "4i", 0.1942, 0, 0.6969], ["Si", "4i", 0.4777, 0, 0.8262]], "relaxed_in": "r²SCAN", "starting_structure": "a calculated one from the Alexandria database"}, "ground_state": {"method": "r²SCAN", "program": "dft", "energy_above_hull_meV_per_atom": 44, "magnetic_order": "antiferromagnetic"}, "notes_on_the_results": {"notes": ["With 2% less and more volume (steps of 0.02 in ln V), and the shape and atoms relaxed, in the same magnetic order, the pressure changes by +1.56 and −1.52 GPa, which is a bulk modulus of 77.1 GPa. Each 1% of volume changes a by 0.54%, b by 0.19% and c by 0.31%, and the angles too.", "The integral of the spin density's size, which is 1.80 μB per atom, changes by −2.78% when squeezed and by +2.48% when stretched, so d ln m/d ln V is 1.32."]}, "run_times": {"this_property": ["r²SCAN relaxation in a fixed cell, 9 runs (12 atoms, 525 k-points, spin-polarised): from 93 s (2 steps) to 3.7 min (4 steps) on 16 vCPUs (Intel Xeon), summing to 22 min."]}}